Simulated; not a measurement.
{"formula": "BaYMn2O5", "space_group": "P4/mmm", "property": "relaxed structure and formation energy", "method": {"name": "r²SCAN+U (U = 1.7 eV on Mn)", "program": "dft", "known_error": "On oxides and halides with a U in our tests, it missed measured formation enthalpies by 0.03 eV per atom and volumes by 1% on average. Its competing phases and elements may have used any of our builds. Put on one zero, their energies agreed within 0.13 meV per atom in nine of ten, but about one magnetic run in fifty ended in another state."}, "notes": ["A learned potential took the relaxation's first steps, and DFT finished it. No distortion of lower symmetry was looked for, except any that an order of spins or orbitals brings, so the crystal may be unstable against one.", "The hull is built from a list of measured and predicted phases of these elements, in the same method. Most of those were relaxed by a learned potential and then loosely by DFT, which in a few left the potential's cell as it was.", "The energies of the metals with a U, and of O₂, F₂ and Cl₂, each have a shift that is fitted to measured formation enthalpies.", "The states at the Fermi level are averaged over about 0.1 eV.", "A label such as O1 counts that element's sites, in the structure's order.", "The formation energy is relative to bcc Ba, hcp Y (ferromagnetic in r²SCAN, unlike the real metal; the moments lower that metal by about 40 meV per Y atom), Mn's fitted energy and O₂'s fitted energy.", "r²SCAN+U can choose the wrong magnetic order, or give one to a crystal that really has none."], "caution": "Some of these results are doubtful; see the notes after them.", "values": {"formation_energy_eV_per_atom": -2.836, "energy_above_hull_meV_per_atom": 0, "band_gap_eV": 0.0, "states_at_fermi_level_per_eV_per_atom": 0.08, "unenhanced_sommerfeld_coefficient_mJ_per_K2_per_mol_of_atoms": 0.2, "density_g_per_cm3": 5.88, "volume_Å3_per_atom": 13.07, "magnetic_order": "antiferromagnetic", "kind_of_order_is_decided_in_this_method": false, "net_moment_μB_per_formula_unit": 0.0, "dimensions_of_bonding": 3, "is_polar": false, "nearest_neighbours_Å": {"Mn–O": 2.0, "Y–O": 2.42, "Ba–O": 2.78}, "neighbours": {"Ba": "12 O (4 at 2.78 and 8 at 3.10 Å) [BaO₁₂ cuboctahedron]", "Y": "8 O at 2.42 Å [YO₈ cube]", "Mn": "5 O (4 at 2.00 and 1 at 2.04 Å) [MnO₅ square pyramid]", "O1": "2 Mn at 2.04 Å (180° apart) and 4 Ba at 2.78 Å", "O2": "2 Mn at 2.00 Å (159° apart), 2 Y at 2.42 Å and 2 Ba at 3.10 Å"}, "shortest_distances_of_other_pairs_Å": {"Y–Mn": 3.29, "Ba–Mn": 3.45, "Mn–Mn": 3.53, "Ba–Y": 3.8, "Ba–Ba": 3.93, "Y–Y": 3.93}, "lowest_mixture_of_other_formulas": [{"formula": "BaYMnO4", "space_group": "Pnma", "share_of_atoms": 0.778, "formation_energy_eV_per_atom": -3.072, "structure_is_by_analogy": true}, {"formula": "MnO", "space_group": "Fm-3m", "share_of_atoms": 0.222, "formation_energy_eV_per_atom": -1.97, "structure_is_from": "the Materials Project"}], "energy_above_that_mixture_meV_per_atom": -9}, "measured": ["Measured at an unlisted temperature, in space group P4/nmm: a = 5.547 Å and c = 7.650 Å (Millange et al., Materials Research Bulletin 34, 1, 1999; COD 1521322). The relaxed volume is 0.1% smaller. The relaxed crystal is more symmetric than the measured one: its cell's shape differs by strains of up to 0.6%, and its atoms are displaced by up to 0.10 Å. The measured crystal has twice as many atoms in its primitive cell.", "The measured magnetic order is ferrimagnetic, down to 100 K, by neutron diffraction, for the crystal whose published structure has space group P4/nmm (Mcallister and Attfield, Journal of Materials Chemistry, 1998).", "The measured Curie temperature is 167 K, for the crystal whose published structure has space group P4/nmm (quoted by Mcallister and Attfield, Journal of Materials Chemistry, 1998).", "A real order can be non-collinear, or repeat over a longer distance than any of the few arrangements that are calculated.", "Measured on BaYMn2O5 (P4/nmm): saturation moment per atom 0.1056 μB (powder, magnetization).", "Measured on BaYMn2O5 (P4/nmm): volume 13.08 Å³/atom (diffraction)."], "structure": {"cell": {"a": 3.933, "c": 7.602}, "sites": [["Ba", "1a", 0, 0, 0], ["Y", "1b", 0, 0, 0.5], ["Mn", "2h", 0.5, 0.5, 0.2679], ["O", "1c", 0.5, 0.5, 0], ["O", "4i", 0, 0.5, 0.3153]], "relaxed_in": "r²SCAN+U (U = 1.7 eV on Mn)", "before_relaxation": {"source": "a calculated one from the Materials Project", "space_group": "P4/mmm", "cell": {"a": 3.977, "c": 7.787}, "sites": [["Ba", "1a", 0, 0, 0], ["Y", "1b", 0, 0, 0.5], ["Mn", "2h", 0.5, 0.5, 0.2671], ["O", "1c", 0.5, 0.5, 0], ["O", "4i", 0, 0.5, 0.3184]]}}, "notes_on_the_results": {"notes": ["Through its 12 O, Ba shares faces with 4 Ba, 2 Y and 8 Mn, and corners with 4 Ba and 8 Y. Through its 8 O, Y shares faces with 2 Ba, edges with 4 Y and 8 Mn, and corners with 8 Ba. Through its 5 O, Mn shares faces with 4 Ba, edges with 4 Y, and corners with 5 Mn (Mn–O–Mn 159 to 180°).", "Another structure of this formula, a measured one (COD 1521322) in space group P4/nmm, lies 2 meV per atom above the crystal, which counts as a tie, and has nearly the same volume.", "The relaxed crystal is itself among the listed phases, one from the Materials Project, and the Materials Project or the COD lists a sample in its space group.", "The Mn ions lie on a symmetry axis and, by a rough count from the net moment, may have their d level partly filled, and no run started from a Jahn–Teller distortion that alternates from ion to ion. So r²SCAN+U could have missed a gap that needs such a distortion, or an order of the orbitals or charges.", "Occupations of the d shells' natural orbitals, out of 1 for each spin, with U = 1.7 eV on Mn: Mn, majority 1.00, 0.99 × 2, 0.95, 0.75 and minority 0.17, 0.13, 0.07 × 2, 0.06.", "The electrons with a U may settle in several states, and this is the lowest that a search found in this cell.", "The crystal comes out as a metal with its U, which suits insulators: a U favours moments, and an order of charges or orbitals that would open a gap can be missed."]}, "run_times": {"relaxation_and_ground_state": ["The learned potential PET-OMat, first guess at the structure, which DFT may not use (9 atoms): 11 s on 4 vCPUs (Intel Xeon).", "r²SCAN+U single point, 18 runs (spin-polarised): from 6 s (9 atoms, 75 k-points, light settings) to 36 s (9 atoms, 810 k-points) on 4 vCPUs, summing to 4.4 min.", "r²SCAN+U single point, 2 runs (18 atoms, 144 k-points, spin-polarised, light settings): 6 to 11 s each on 16 vCPUs (AMD EPYC).", "r²SCAN+U search for the lowest filling of the orbitals, 2 runs (9 atoms, 18 k-points, spin-polarised, light settings): 5 to 6 s each on 4 vCPUs (AMD EPYC).", "r²SCAN+U relaxation, 2 runs (9 atoms, spin-polarised, 6 steps): 7 s (294 k-points) and 16 s (300 k-points) on 16 vCPUs (AMD EPYC).", "r²SCAN+U single point with band energies (9 atoms, 810 k-points, bands at 175 k-points, spin-polarised): 16 s on 16 vCPUs (AMD EPYC).", "Together these used 34 vCPU-minutes."]}}